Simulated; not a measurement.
{"formula": "PuRu3B2", "space_group": "P6/mmm", "property": "surface energy and work function", "of": {"face": "(1 1 -2 0)", "termination": "half a plane of Ru, with PuRuB2 at 1.39 Å beneath it as cut"}, "method": {"name": "r²SCAN on a slab", "program": "dft", "known_error": "In our r²SCAN tests on four faces of Fe and Ni, work functions were 0.25 to 1.0 eV too low, and Fe's mean surface energy matched measurement; other magnets' are untested."}, "notes": ["The slab was started in the crystal's magnetic order, and no other was tried at the face.", "Its f electrons can settle in other orbitals than the crystal's, which isn't checked directly. In our tests that moved a metal's surface energy by about 0.1 J/m², and made an oxide's far too high.", "The surface stress is rough: in our test on one face of a metal, it went from 0.8 to 1.9 N/m with the mesh and the thickness.", "The moments are sizes, for each element's outermost atoms, however deep those lie. Each is within a sphere whose radius is about 0.4 of its atom's shortest bond, so a change in that bond at the face changes the value by that alone.", "The cut leaves half of one plane on each side, and a face that ends in a whole plane can have very different values.", "The cut breaks 28.3 Pu–Ru (3.14 Å), 14.1 Pu–B (3.20 Å), 14.1 Ru–B (2.18 Å) and 14.1 Ru–Ru (2.77 Å) bonds per nm², for the two new faces together.", "The slab is bare and stoichiometric. A learned potential (PET-OMat) chose its cut and starting positions, from which r²SCAN relaxed it. A reconstruction may have been missed, and no other thickness was tried.", "The values leave out spin–orbit coupling.", "The remaining notes are on the crystal's structure and ground state.", "A partly filled 5f shell has several states in r²SCAN, and a calculation can end in one that is up to 0.1 eV per atom above the lowest, with another gap and another ranking of the magnetic orders. In our tests, r²SCAN's volumes for metals with moments on plutonium ran from 6% too small to 10% too large.", "The ground state's moments on plutonium are the spins alone, without the orbital moments that spin–orbit coupling brings. The real moments on plutonium, and their order, may be quite different, and in many such metals they vanish.", "DFT can miss strong correlation in the 5f bands of plutonium, so the real states at the Fermi level may be quite different.", "r²SCAN can give a metal moments that are too large, or that the real one lacks, and can choose the wrong order."], "values": {"surface_energy_J_per_m2": 2.18, "work_function_eV": 3.95, "tensile_surface_stress_averaged_over_directions_N_per_m": -0.2, "outer_atoms_move_out_from_slab_middle_A": {"Ru": -0.2}, "moment_within_spheres_of_topmost_atoms_μB": {"Ru": 0.34, "Pu": 4.63}, "their_moment_within_spheres_in_the_crystal_μB": {"Ru": 0.33, "Pu": 4.77}}, "structure": {"cell": {"a": 5.538, "c": 2.95}, "sites": [["Pu", "1a", 0, 0, 0], ["Ru", "3g", 0.5, 0, 0.5], ["B", "2c", "1/3", "2/3", 0]], "relaxed_in": "r²SCAN", "starting_structure": "a calculated one from the Materials Project", "slab": {"atoms": 24, "thickness_A": 11.1, "surface_cell": {"a": 2.95, "b": 9.59, "gamma": 90.0}}}, "ground_state": {"method": "r²SCAN", "program": "dft", "energy_above_hull_meV_per_atom": 0, "magnetic_order": "ferromagnetic"}, "notes_on_the_results": {"notes": ["Another cut of this face gives 2.38 J/m², as the mean of its two sides."]}, "run_times": {"this_property": ["The learned potential PET-OMat, first guess at the structure, which DFT may not use (6 atoms): 9 s on 4 vCPUs (AMD EPYC).", "The learned potential PET-OMat, screening and relaxations of candidate slabs, 3 runs (at most 96 atoms): from 57 s (1 face) to 3.8 min (10 faces) on 16 vCPUs (AMD EPYC), summing to 5.7 min.", "r²SCAN relaxation in a fixed cell, 5 runs (spin-polarised, cell with vacuum): from 4.2 min (24 atoms, 49 k-points, 5 steps) to 26 min (48 atoms, 28 k-points, 6 steps) on 16 vCPUs (AMD EPYC), summing to 62 min.", "r²SCAN single point, 2 runs (spin-polarised, cell with vacuum): 12 min (18 atoms, 190 k-points) and 18 min (24 atoms, 114 k-points) on 32 vCPUs (AMD EPYC).", "r²SCAN single point, 3 runs (6 atoms, spin-polarised): from 88 s (2,200 k-points) to 5.5 min (2,660 k-points) on 4 vCPUs (AMD EPYC), summing to 11 min.", "r²SCAN single point, 4 runs (spin-polarised): from 1.9 min (24 atoms, 100 k-points, cell with vacuum) to 15 min (48 atoms, 60 k-points, cell with vacuum) on 16 vCPUs (AMD EPYC), summing to 25 min.", "r²SCAN single point, with its SCF unconverged (24 atoms, 114 k-points, spin-polarised, cell with vacuum): 18 min on 16 vCPUs (AMD EPYC).", "Together these used 46 vCPU-hours.", "These runs were for 5 cuts of its faces together."]}}